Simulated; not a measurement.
{"formula": "ScAuSn", "space_group": "F-43m", "property": "point defect", "of": {"defect": "interstitial Sc"}, "method": {"name": "HSE06 supercell at one k-point, with the atoms held where r²SCAN left them after a search in PBEsol, and corrected for its size", "program": "VASP 6.6.1, with our DFT code for the band gap and the permittivities, and pydefect 0.10.1 for the correction", "known_error": "This sort of defect wasn't checked systematically, but donors' levels deeper than 0.1 eV were 0.3 eV from measured ones on average, and anion vacancies' 0.5 eV."}, "notes": ["Charges from +3 to +1 were calculated, in a supercell of 48 atoms whose images lie 11.2 Å apart. There, at one mean-value k-point, away from Γ, VASP relaxed four defect structures with PBEsol, and then, with r²SCAN, the best at each charge that the defect held. A relaxation stops, often at its first step in the second functional, once it is predicted to gain under 4 meV more in the first or 8 meV in the second, and that gain is counted. One that runs out of steps may have up to 50 meV left. The size correction (after Kumagai and Oba) uses a static permittivity of 19.9.", "Only its likeliest places were calculated, so a lower one may have been missed. Only the nearest neighbours are listed, so longer bonds may be left out.", "A shallow level's depth isn't the hybrid's own, since the model takes its mass and permittivity from the study in r²SCAN.", "The remaining notes are on the crystal's structure and ground state.", "In an intermetallic compound, boride, carbide or silicide of a transition metal, the gap in r²SCAN can be too wide as well as too narrow.", "With spin–orbit coupling a gap in r²SCAN is usually too narrow, so it needn't be nearer the real one than the gap without."], "caution": "Some of these results are doubtful; see the notes after them.", "values": {"host_band_gap_eV": 0.31, "stable_charges": [3, 2, 1, 0], "further_charges_may_be_stable": true, "transition_levels": [{"charges": "+3/+2", "above_valence_band_eV": 0.14, "below_conduction_band_eV": 0.17, "kind": "shallow donor"}, {"charges": "+2/+1", "above_valence_band_eV": 0.23, "below_conduction_band_eV": 0.07, "kind": "shallow donor"}, {"charges": "+1/0", "above_valence_band_eV": 0.29, "below_conduction_band_eV": 0.02, "kind": "shallow donor"}]}, "structure": {"cell": {"a": 6.464}, "sites": [["Sc", "4a", 0, 0, 0], ["Au", "4c", 0.25, 0.25, 0.25], ["Sn", "4b", 0.5, 0.5, 0.5]], "relaxed_in": "r²SCAN", "starting_structure": "a measured one from the Crystallography Open Database"}, "ground_state": {"method": "r²SCAN", "program": "our DFT code", "energy_above_hull_meV_per_atom": 0, "magnetic_order": "none"}, "notes_on_the_results": {"notes": ["VASP then ran HSE06 on two of the defect's structures and on the perfect cell, with the atoms held. Those are the states that were stable in r²SCAN or might become so, with any other spin that lay lowest in PBEsol but that neither of the two could hold, and the hybrid hasn't tested any other charge. The valence-band top is the perfect cell's highest level, moved by r²SCAN's step from its k-point to the true top, and the gap of 0.3 eV is HSE06's by our DFT code. These values leave out spin–orbit coupling, which narrows the ground state's gap by 0.14 eV.", "As the Fermi level rises through the gap, the defect's charge goes from +3 to +2, then +1, then 0. (+3/+2) is shallow: no deeper state of its electron was found, and a hydrogen-like model with a calculated band mass of 0.53 free-electron masses binds it by roughly 0.17 eV. (+2/+1) is shallow: no deeper state of its electron was found, and a hydrogen-like model with a calculated band mass of 0.53 free-electron masses binds it by roughly 0.074 eV. (+1/0) is shallow: no supercell had that charge, and a hydrogen-like model with a calculated band mass of 0.53 free-electron masses binds it by roughly 0.018 eV. No negative state was found to be stable in the gap.", "Counting from the valence-band top, the study from r²SCAN's energies, in the same gap, has (+3/+2) shallow, about 0.17 eV from the conduction-band bottom by a hydrogen-like model; (+2/+1) shallow, about 0.074 eV from the conduction-band bottom by a hydrogen-like model; (+1/0) shallow, about 0.018 eV from the conduction-band bottom by a hydrogen-like model.", "At a charge of +3, it has 4 Sn at 2.87 Å, 4 Sc at 2.97 Å and 6 Au at 3.19 Å.", "In HSE06 some of the charge is in a band at a charge of +2, so that state is left out.", "Where Sc has a partly filled d or f shell, its levels are less sure, since its structures and spins come from semilocal functionals, and a hybrid too can misplace such a shell. No run was made at a charge of 0, so a deeper state there isn't ruled out. No run was made at a negative charge, since the search stops where PBEsol shows no level of the defect's own for more electrons, so such a state isn't ruled out.", "These further numbers aren't settled. A state at a charge of +2 isn't counted, since some of the charge is in a band. If it is counted, then by HSE06's own states, at +3 and +2, (+3/+2) lies 0.01 eV inside the valence band, and the charge is +2 throughout the gap. The energy of so spread an electron depends on the cell. At its one k-point, the perfect crystal's lowest empty level lies 0.17 eV above the conduction-band bottom, and the electron gains up to 0.12 eV by exchange with itself."]}, "run_times": {"this_property": ["Our DFT code, r²SCAN single point (3 atoms, 5×5×5 k-mesh): 7 s on 4 vCPUs (AMD EPYC).", "Our DFT code, HSE06 single point with band energies (3 atoms, 6×6×6 k-mesh, bands at 1 k-point): 11 s on 16 vCPUs (AMD EPYC).", "Our DFT code, r²SCAN single point with band energies (3 atoms, 7×7×7 k-mesh, bands at 4 k-points): 8 s on 4 vCPUs (AMD EPYC).", "Our DFT code, r²SCAN DFPT Γ-point phonons, permittivity and Born charges with their ground state (3 atoms, 7×7×7 k-mesh, further k-points of its own for the field's response): 19 s on 4 vCPUs (AMD EPYC).", "pydefect, finite-size charge corrections, 7 runs: 2 s each on 4 vCPUs (AMD EPYC), summing to 14 s.", "Its runs, timed or not, include those on the perfect crystal, and the semilocal search for the defect's structures."]}}